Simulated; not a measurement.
{"formula": "CeO2", "space_group": "Fm-3m", "property": "the electronic and static permittivities, Born charges and optical vibrations at Γ", "method": {"name": "the dielectric response, starting from the crystal as relaxed in r²SCANh", "program": "our DFT code", "run_in": "r²SCANh", "as_run": ["Our DFT code calculated the response to a field and the vibrations at Γ by perturbation theory in r²SCANh, for the relaxed crystal."], "by_quantity": ["birefringence: r²SCANh, of the electrons alone, at long wavelengths; in size", "refractive index: r²SCANh, of the electrons alone, at long wavelengths"], "in_general": "Perturbation theory gives the electronic permittivity and, except in most magnets, the Born charges. Where it can't take the ground state's functional, another stands in. Harmonic vibrations give the ions' part. Against measurements, r²SCAN's electronic permittivity was typically 5% off (HSE06's 2%), at worst 31% high or 66% low, and the top frequency 3%. Across 120 crystals, r²SCAN's static permittivity was typically 4% off below 20, and 21% above. Our DFT code gives the electrons' response and force constants. A repeat uses VASP. Our own scripts take slopes where runs give only forces or Berry phases, impose symmetry and sum rules, find the modes, and apply Gonze and Lee's formulas."}, "notes": ["Our DFT code calculated the response to a field and the vibrations at Γ by perturbation theory in r²SCANh, for the relaxed crystal."], "values": {"electronic_permittivity": 6.14, "static_permittivity": 27.5, "refractive_index": 2.477, "birefringence": 0, "lowest_optical_vibration_at_Γ_in_cm⁻¹": 269, "highest_vibration_at_Γ_without_the_longitudinal_shift_in_cm⁻¹": 446, "highest_vibration_at_Γ_with_the_longitudinal_shift_in_cm⁻¹": 570}, "structure": {"cell": {"a": 5.416}, "sites": [["Ce", "4a", 0, 0, 0], ["O", "8c", 0.25, 0.25, 0.25]], "relaxed_in": "r²SCANh", "starting_structure": "a measured one from the Crystallography Open Database"}, "notes_on_the_results": {"notes": ["Electronic permittivity ε∞, with the ions held: 6.14. Well below the gap and above the vibrations, the mean gives a refractive index of 2.477.", "Born charges in e, as means over directions: Ce +5.71, O −2.86.", "Static permittivity, with the ions free and the cell held: 27.5. The ions' part comes from the vibration at 269 cm⁻¹, whose kinetic energy is 81% O and 19% Ce.", "Optical vibrations at Γ, without the longitudinal shift, in cm⁻¹: 269* (×3), 446 (×3). Those marked * are infrared-active. The lowest one's kinetic energy is 81% O and 19% Ce, and the highest one's 100% O. With the field that a long polar wave brings, the highest frequency in any direction is 570 cm⁻¹, and that vibration's kinetic energy is 81% O and 19% Ce."]}, "run_times": {"this_calculation": ["Our DFT code, r²SCANh DFPT Γ-point phonons with their ground state (3 atoms, 7×7×7 k-mesh): 70 s on 16 vCPUs (Intel Xeon).", "Our DFT code, r²SCANh single point (3 atoms, 5×5×5 k-mesh): 4 s on 16 vCPUs (Intel Xeon).", "Our DFT code, r²SCANh DFPT permittivity and Born charges with their ground state (3 atoms, 5×5×5 k-mesh): 7 s on 16 vCPUs (Intel Xeon).", "Together these used 22 vCPU-minutes."]}}